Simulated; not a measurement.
{"formula": "PtIrSe4", "space_group": "P2/m", "property": "Mössbauer parameters", "of": {"nucleus": "193Ir"}, "method": {"name": "r²SCAN+rVV10", "program": "dft", "known_error": "These runs use's own PAW data, which differ from the ground state's."}, "notes": ["Spin–orbit coupling is left out, which can move the gradients at and beside Pt and Ir. In our tests it moved some heavy elements' by next to nothing, and Bi's in Bi₂Se₃ by over half."], "structure": {"cell": {"a": 5.039, "b": 3.72, "c": 6.437, "beta": 90.45}, "sites": [["Pt", "1a", 0, 0, 0], ["Ir", "1f", 0, 0.5, 0.5], ["Se", "2m", 0.2549, 0, 0.3407], ["Se", "2n", 0.2528, 0.5, 0.8311]], "relaxed_in": "r²SCAN+rVV10", "starting_structure": "a calculated one from the Alexandria database"}, "values": {"sites": {"Ir": {"isomer_shift_mm_per_s": -0.43, "quadrupole_splitting_mm_per_s": 1.75, "Vzz_1e21_V_per_m2": 11.4, "asymmetry": 0.02, "Vzz_axis": "along a"}}}, "ground_state": {"method": "r²SCAN+rVV10", "program": "dft", "energy_above_hull_meV_per_atom": 20, "magnetic_order": "none"}, "notes_on_the_results": {"notes": ["The parameters are for atoms at rest. Velocities are for the γ ray of 73 keV. The splitting has the sign of eQVzz, for the ground level's tabulated quadrupole moment Q of +751 mb (Stone, IAEA, INDC(NDS)-0833, 2021).", "By Löwdin's projections in the DFT code, Ir's d orbitals hold 7.90 electrons, and dxy + dx²−y² − (dxz + dyz)/2 − dz² is 0.00, with z along the axis of Vzz. These counts move charge from anions to cations, so they compare only between sites with like neighbours, and to about 0.03 electron. A positive imbalance makes Vzz more positive, but uneven p orbitals, which aren't counted, often outweigh it.", "The isomer shift is against Ir metal, from the density at the nucleus by a straight line that is fitted to the measured shifts of 7 sites. So few sites make the known error itself unsure, and five of them are complex ions, which we calculated in salts of our own choice."]}, "run_times": {"this_property": ["r²SCAN+rVV10 single point with electric field gradients (6 atoms, 3,240 k-points): 78 s on 16 vCPUs (Intel Xeon).", "r²SCAN+rVV10 single point with electric field gradients on a coarser k-mesh as a check (6 atoms, 1,512 k-points): 2.0 min on 4 vCPUs (Intel Xeon).", "r²SCAN+rVV10 single point (6 atoms, 700 k-points): 12 s on 16 vCPUs (AMD EPYC).", "Together these used 32 vCPU-minutes."]}}